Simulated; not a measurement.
{"defect": "interstitial O", "place": "3.8 Å into the amorphous Al₂O₃ from interface 1, monolayer WSe₂ under amorphous Al₂O₃", "stack": "amorphous Al₂O₃ on monolayer WSe₂", "series": ["interstitial O in a stack of amorphous Al₂O₃ on monolayer WSe₂, by its depth at interface 1, monolayer WSe₂ under amorphous Al₂O₃"], "model": "The clean cell has 220 atoms and is 13.2 × 11.4 Å in the plane. It repeats 6 Å of monolayer WSe₂ and 13 Å of amorphous Al₂O₃, with no vacuum. The periodic stack alternates unstrained monolayer WSe₂ with amorphous Al₂O₃, whose outermost O atoms are 11 Å apart, across van der Waals gaps. The oxide's faces have 2.7 H atoms per nm², in six hydroxyl groups and one water molecule that is bound to Al. The oxide was melted and quenched alone, between flat walls, on the learned potential NEP89, and then annealed on the learned potential PET-MAD, while a restraint kept the film from polarising along the normal. This one was chosen from 8 that r²SCAN+rVV10 relaxed, by their energies, gaps, built-in fields and odd coordinations. r²SCAN+rVV10 aged it by keeping whichever of 126 local disturbances lowered it, and relaxed its atoms and its period. It is one model of many possible local structures.", "method": "Plane-wave PAW DFT in our DFT code, with waves that fade out about a cutoff of 510 eV and end at 561, the one k-point (¼, ¼, ¼) and 0.01 eV of Gaussian smearing. The meta-GGA r²SCAN and the screened hybrid HSE06 each relaxed all the atoms, at a fixed lattice. In this stack r²SCAN has rVV10 and HSE06 has D3(BJ), and the others have no dispersion. In the model that corrects for periodic images, the sheet has its bulk crystal's permittivities over one layer's spacing, and a further 0.6 Å of vacuum, with smoothed edges, parts it from the insulator on each side. That width was fitted to the far atoms' potentials in 58 charged states of such stacks with glasses, and in five with h-BN. The learned potential PET-MAD, which knows no charge, relaxed 76 starts near this site and proposed 32 forms. Rough neutral single points, and then the relaxed states' orbitals, suggested which charges could be stable with the Fermi level between about -1.6 and 3.1 eV on HSE06's scale below. No charge past ±4 was tried, nor past ±2 in a cell that differs from the clean one only by an O atom or an added H. r²SCAN relaxed the likeliest forms, and some that were built by rule, with the charge +1, 0, −1 or −2. In each charge that it held, it also relaxed any new form among the lowest two that another learned potential found from those forms and 32 or more distortions. That search had two rounds, whose starts and forms are counted together, repeats included. The second had more and other distortions, and handed up to twice as many forms to r²SCAN. HSE06 relaxed the lowest of them and further starts, with the charge +1, 0, −1 or −2. Each charge's lowest state was then solved again, in every functional, with a free spin and a search for lower electronic states. A charge counts only if it stays at the defect. Its periodic images are removed by this study's own solution of Komsa and Pasquarello's model, with a Gaussian charge and a fitted dipole between layers of calculated permittivity, lined up at the far atoms. As a check, HSE06 relaxed each state again in a cell of twice the area, without that search. A layer's band edges are calculated apart, in the same functional on a k-mesh, and lined up by the potential at its inner atoms. They are the bulk material's, and lack a thin layer's confinement, though a monolayer's are those of the lone sheet. A crystal's have r²SCAN's shift from spin–orbit coupling, which nothing else has, and a glass's lie in the tails of its bands. No energy has vibrations or temperature.", "known_errors": "Against 10 measured levels of dangling bonds at Si and SiC under SiO₂, HSE06 was 0.58 eV off on average (28% of the gap). That failed our check, as it did no better between like cases than predicting no change. On Si its +1/0 levels were on average 0.31 eV too low (28%), and its 0/−1 levels 0.13 eV too high (12%). On SiC those of a C adatom over a second-layer C, which may not be the measured centre, were 2.01 eV too high (62%). Against 46 measured levels of main-group defects in bulk crystals, placed in the middle of such stacks' channels, HSE06 gave a value for 43, and was 0.13 eV off on average (7% of the gap). That missed our marks, but beat predicting no change between like cases. Against 24 measured levels of transition metals placed likewise, HSE06 was 0.18 eV off on average (13% of the gap). That passed our check. Against 9 measured levels in insulators, which are less surely assigned, HSE06 gave a value for 7, and was 0.54 eV off on average (8% of the insulator's calculated gap), mostly too low. That missed our marks, but beat predicting no change between like cases. Against 36 measured valence offsets at insulators, HSE06 was 0.73 eV off on average (36% of their size), mostly too low. That missed our marks, but beat predicting no change between like cases. HSE06's isotropic hyperfine couplings were a median of 22% from 9 measured ones. That missed our marks, but beat predicting no change between like cases. A 4×4 k-mesh moved r²SCAN's formation energies of seven defects by up to 0.03 eV (about 1%) in a stack on Si that is 12 Å wide, and a Si vacancy's by 0.18 eV (about 5%) in one of 11 Å. The search for forms had one round unless the method says two, and it can miss a lower one, above all in a glass. After one round, a harder search put some charge over 0.1 eV lower in r²SCAN in 18 of 70 random defects, by 0.55 eV on average (19% of those formation energies) and up to 1.3. After two, a third round did so in 8 of 50 others, by 0.47 eV on average (23% of those formation energies) and up to 1.0. A state with fewer than two unpaired electrons had our DFT code's light search for lower electronic states, and its standard one lowered none of 180 such states. In 139 defects, VASP's r²SCAN levels on the same structures differed by 0.02 eV on average (0.8% of the first layer's HSE06 gap).", "notes": ["In charge −1 the atoms ended in different forms in HSE06 and r²SCAN, so part of their difference is one of structure.", "In HSE06's charge 0, −1 and −2 the added atom has pushed one of the stack's own over 2 Å away. The place given is the added atom's, and the trap may lie several Å from it.", "The defect may have further levels in its own layer's wider gap, since a charge whose orbital lies in the bands of monolayer WSe₂ can't be kept on it here.", "At a level outside the gap of monolayer WSe₂, one of the two charges would in time give its carrier to those bands. It stays at the defect here, since this thin cell's gap is wider or its own atoms hold it."], "conventions": "Edges, levels and orbitals count from each functional's own valence edge of monolayer WSe₂, where that layer comes nearest to the defect. A formation energy has the Fermi level there, and exchanges atoms with O₂ molecules. Atoms keep their numbers in the clean stack. The near atoms' places count from the defect's centre, with z across the layers. Each is at its periodic image nearest that, so a bond may cross the cell's edge. An IAO charge is an atom's charge in our DFT code's intrinsic atomic orbitals. A distortion leaves out any shift of the whole sheet against the film.", "band_edges_eV": {"HSE06": {"monolayer WSe₂": {"valence": 0.0, "conduction": 1.75}, "amorphous Al₂O₃": {"valence": -2.35, "conduction": 3.09}}, "HISS": {"monolayer WSe₂": {"valence": 0.0, "conduction": 1.82}, "amorphous Al₂O₃": {"valence": -2.94, "conduction": 3.57}}, "TASK": {"monolayer WSe₂": {"valence": 0.0, "conduction": 1.49}, "amorphous Al₂O₃": {"valence": -1.82, "conduction": 4.29}}, "r²SCAN": {"monolayer WSe₂": {"valence": 0.0, "conduction": 1.41}, "amorphous Al₂O₃": {"valence": -1.68, "conduction": 2.61}}}, "lowest held charges as the Fermi level rises through the gap of monolayer WSe₂": {"HSE06": ["0", "−2"], "HISS": ["0", "−2"], "TASK": ["−2"], "r²SCAN": ["0", "−2"]}, "charge_transition_levels": [{"charges": "0/−1", "eV": {"HSE06": 1.05, "HISS": 1.17, "TASK": 0.46, "r²SCAN": 0.53}, "against monolayer WSe₂": {"in the gap": ["HSE06", "HISS", "TASK", "r²SCAN"]}, "in_HSE06": {"both_charges_can_be_the_lowest": false, "mass_weighted_distortion_angstrom_root_u": 13.0, "note": "The two charges differ in their bonds, so the distortion and any relaxation energy include that rebonding, which may have a barrier.", "from the edges of monolayer WSe₂, eV": {"over_valence": 1.05, "under_conduction": 0.7}, "from the edges of amorphous Al₂O₃, eV": {"over_valence": 3.4, "under_conduction": 2.04}, "eV in a cell of twice the area": 1.12}}, {"charges": "0/−2", "eV": {"HSE06": 0.31, "HISS": 0.37, "TASK": -0.08, "r²SCAN": 0.02}, "against monolayer WSe₂": {"in the gap": ["HSE06", "HISS", "r²SCAN"], "under the valence edge": ["TASK"]}, "in_HSE06": {"both_charges_can_be_the_lowest": true, "mass_weighted_distortion_angstrom_root_u": 14.7, "note": "The two charges differ in their bonds, so the distortion and any relaxation energy include that rebonding, which may have a barrier.", "from the edges of monolayer WSe₂, eV": {"over_valence": 0.31, "under_conduction": 1.44}, "from the edges of amorphous Al₂O₃, eV": {"over_valence": 2.66, "under_conduction": 2.78}, "eV in a cell of twice the area": 0.3}}, {"charges": "−1/−2", "eV": {"HSE06": -0.42, "HISS": -0.42, "TASK": -0.62, "r²SCAN": -0.49}, "against monolayer WSe₂": {"under the valence edge": ["HSE06", "HISS", "TASK", "r²SCAN"]}, "in_HSE06": {"both_charges_can_be_the_lowest": false, "note": "The two charges differ in their bonds, so the distortion and any relaxation energy include that rebonding, which may have a barrier.", "from the edges of monolayer WSe₂, eV": {"over_valence": -0.42, "under_conduction": 2.17}, "from the edges of amorphous Al₂O₃, eV": {"over_valence": 1.92, "under_conduction": 3.51}, "at the fixed atoms of charge −1": {"vertical_level_eV": 2.07, "relaxation_energy_eV": 2.49}, "eV in a cell of twice the area": -0.51}}], "U = E(q+1) + E(q−1) − 2E(q), in eV, by q": {"−1": {"HSE06": -1.47, "HISS": -1.59, "TASK": -1.09, "r²SCAN": -1.02}}, "charge_states": [{"charge": "0", "formation_energy_eV": {"HSE06": 0.61, "HISS": 0.76, "r²SCAN": 0.56}, "in_HSE06": {"net_spin_moment_mu_B": 0, "atoms": [{"atom": "O221", "bonds_angstrom": {"Al65": 1.806, "Al110": 1.845, "Al93": 1.856}, "bond_angles_degrees": [109.1, 113.5, 128.4], "iao_charge": -0.89}, {"atom": "Al93", "bonds_angstrom": {"O221": 1.856, "O140": 1.892, "O204": 1.904, "O209": 1.93, "O205": 2.181, "O124": 2.205}, "iao_charge": 1.3, "iao_charge_in_the_clean_stack": 1.3}, {"atom": "O117", "bonds_angstrom": {"O156": 1.467, "Al106": 1.89, "Al65": 1.987}, "bond_angles_degrees": [62.0, 92.9, 121.2], "iao_charge": -0.47, "iao_charge_in_the_clean_stack": -0.89}, {"atom": "Al110", "bonds_angstrom": {"O174": 1.811, "O221": 1.845, "O164": 1.857, "O191": 1.952, "O205": 1.966}, "iao_charge": 1.31, "iao_charge_in_the_clean_stack": 1.31}], "new_bonds_angstrom": {"Al65–O221": 1.81, "Al93–O221": 1.86, "Al106–O117": 1.89, "Al110–O221": 1.84, "O117–O156": 1.47}, "broken_bonds_angstrom": {"Al93–O117": 3.94, "Al110–O117": 2.55}, "largest_move_of_a_host_atom_angstrom": {"within 5 Å": 2.34, "beyond": 0.19}, "included_correction_for_periodic_images_eV": 0.0, "near_atoms_angstrom": {"O221": [0.0, 0.0, 0.0], "Al65": [-0.31, 0.32, -1.75], "Al110": [-1.36, -0.93, 0.83], "Al93": [0.84, 1.1, 1.24], "O205": [-0.8, 0.18, 2.36], "O117": [-2.21, 0.41, -1.16], "O148": [1.26, 0.59, -2.34], "Al91": [2.48, 0.34, -1.2], "O209": [2.38, 1.51, 0.16], "O163": [2.61, -1.21, -0.28], "O124": [1.73, -0.64, 2.25], "O191": [-1.93, -2.11, -0.62], "O204": [-0.06, 2.76, 0.99], "O156": [-1.64, 1.58, -1.85], "O184": [-0.92, -1.18, -2.65], "O164": [-0.68, -2.25, 1.94], "O151": [0.6, -3.05, -0.28], "O174": [-3.08, -0.77, 1.38], "Al106": [-2.68, -1.15, -2.11], "O140": [1.67, 1.79, 2.79]}}, "change of HSE06's formation energy in a cell of twice the area, eV": 0.02, "higher_forms_without_the_electronic_search": {"r²SCAN": [{"eV_higher": 0.3, "net_spin_moment_mu_B": 0, "new_bonds_angstrom": {"Al69–O163": 2.27, "Al86–O221": 1.87, "Al93–O221": 1.98, "Al107–O207": 1.98, "O124–O221": 1.45}, "broken_bonds_angstrom": {"Al86–O124": 2.56, "Al93–O124": 2.85, "Al95–O150": 2.62, "Al100–O142": 2.52, "Al103–O207": 2.33}}, {"eV_higher": 0.72, "net_spin_moment_mu_B": 0, "new_bonds_angstrom": {"Al93–O221": 1.91, "Al110–O221": 1.98, "O117–O221": 1.52}, "broken_bonds_angstrom": {"Al93–O117": 2.66}}, {"eV_higher": 0.91, "net_spin_moment_mu_B": 0, "new_bonds_angstrom": {"Al109–O221": 2.01, "Al110–O221": 1.86, "O117–O221": 1.52}}, {"eV_higher": 0.96, "net_spin_moment_mu_B": 0, "new_bonds_angstrom": {"Al107–O207": 2.03, "Al107–O221": 1.83, "O124–O221": 1.45}, "broken_bonds_angstrom": {"Al107–O124": 2.77}}, {"eV_higher": 1.38, "net_spin_moment_mu_B": 0, "new_bonds_angstrom": {"Al105–O221": 1.85, "Al110–O221": 1.83, "O164–O221": 1.46}, "broken_bonds_angstrom": {"Al105–O164": 2.52, "Al110–O164": 2.55}}, {"eV_higher": 1.83, "net_spin_moment_mu_B": 0, "new_bonds_angstrom": {"Al54–O221": 1.86, "Al98–O114": 2.21, "Al109–O221": 1.92, "O151–O221": 1.49}, "broken_bonds_angstrom": {"Al49–O164": 2.59, "Al54–O151": 2.57}}]}}, {"charge": "−1", "formation_energy_eV": {"HSE06": 1.66, "HISS": 1.93, "r²SCAN": 1.08}, "in_HSE06": {"net_spin_moment_mu_B": 1, "atoms": [{"atom": "O221", "bonds_angstrom": {"Al110": 1.79, "Al65": 1.881, "Al93": 1.917}, "bond_angles_degrees": [114.3, 122.0, 122.5], "iao_charge": -0.87}, {"atom": "O117", "bonds_angstrom": {"Al63": 1.847, "Al65": 1.909}, "bond_angles_degrees": [99.7], "iao_charge": -0.56, "iao_charge_in_the_clean_stack": -0.89}, {"atom": "Al49", "bonds_angstrom": {"O207": 1.777, "O188": 1.805, "O142": 1.806, "O192": 1.825}, "bond_angles_degrees": [93.9, 99.0, 100.5, 106.4, 117.8, 140.9], "iao_charge": 1.36, "iao_charge_in_the_clean_stack": 1.33}, {"atom": "O164", "bonds_angstrom": {"Al105": 1.781, "Al110": 1.793, "Al107": 1.805}, "bond_angles_degrees": [108.7, 116.2, 130.0], "iao_charge": -0.9, "iao_charge_in_the_clean_stack": -0.87}, {"atom": "Al51", "bonds_angstrom": {"O141": 1.774, "O194": 1.8, "O132": 1.816, "O175": 1.89}, "bond_angles_degrees": [91.5, 94.8, 103.5, 110.0, 113.0, 138.1], "iao_charge": 1.35, "iao_charge_in_the_clean_stack": 1.37}, {"atom": "O172", "bonds_angstrom": {"Al90": 1.724, "Al86": 1.784}, "bond_angles_degrees": [111.2], "iao_charge": -0.92, "iao_charge_in_the_clean_stack": -0.89}, {"atom": "Al63", "bonds_angstrom": {"O182": 1.837, "O117": 1.847, "O157": 1.893, "O156": 1.933, "O176": 1.944}, "iao_charge": 1.32, "iao_charge_in_the_clean_stack": 1.33}, {"atom": "O152", "bonds_angstrom": {"Al74": 1.776, "Al96": 1.83, "Al59": 1.915}, "bond_angles_degrees": [89.5, 96.6, 128.8], "iao_charge": -0.9, "iao_charge_in_the_clean_stack": -0.87}], "new_bonds_angstrom": {"Se30–Al106": 2.69, "Al51–O175": 1.89, "Al63–O117": 1.85, "Al65–O221": 1.88, "Al87–O205": 1.95, "Al93–O221": 1.92, "Al106–O156": 1.85, "Al110–O221": 1.79}, "broken_bonds_angstrom": {"Al49–O164": 2.6, "Al51–O172": 2.36, "Al63–O152": 2.67, "Al87–O166": 2.5, "Al93–O117": 2.98, "Al103–O205": 2.41, "Al105–O198": 2.65, "Al106–O191": 2.78, "Al110–O117": 3.93, "Al110–O205": 2.54}, "largest_move_of_a_host_atom_angstrom": {"within 5 Å": 2.57, "beyond": 0.89}, "hirshfeld_spins": {"O117": 0.7, "O182": 0.2}, "hyperfine_couplings_MHz": [{"atom": "O117", "isotope": "O-17", "isotropic": -47.4, "principal_values": [-284.8, 70.6, 72.2]}, {"atom": "O182", "isotope": "O-17", "isotropic": -40.4, "principal_values": [-110.2, -5.8, -5.3]}, {"atom": "Al63", "isotope": "Al-27", "isotropic": -41.0, "principal_values": [-43.2, -41.8, -38.0]}, {"atom": "O221", "isotope": "O-17", "isotropic": -20.7, "principal_values": [-38.8, -11.6, -11.5]}], "localised_orbitals": [{"eV": 1.6, "spin": "down", "filling": 0.0, "share_on_the_near_atoms": 0.75, "largest_shares": {"O117": 0.65, "O182": 0.18}}], "included_correction_for_periodic_images_eV": 0.11, "near_atoms_angstrom": {"O221": [-0.25, 0.17, -0.05], "Al110": [-1.38, -0.98, 0.74], "Al93": [0.82, 1.19, 1.16], "Al65": [-0.38, 0.58, -1.89], "O205": [-0.37, 0.53, 2.53], "O117": [-0.59, 2.35, -1.2], "O148": [1.28, 0.41, -2.4], "O164": [-0.46, -1.93, 1.95], "O209": [2.36, 1.5, 0.04], "Al91": [2.51, 0.27, -1.26], "O191": [-1.75, -2.23, -0.47], "O163": [2.64, -1.23, -0.27], "O184": [-0.91, -1.21, -2.56], "O124": [1.95, -0.63, 2.29], "O204": [0.04, 2.86, 1.24], "O151": [0.69, -3.08, -0.22], "Al107": [0.41, -0.99, 3.22], "O156": [-2.07, 0.95, -2.55], "Al105": [-0.1, -3.53, 1.26], "Al86": [3.5, -1.12, 1.38], "Al63": [-2.3, 2.71, -1.79], "Al59": [-1.58, 3.19, 1.98], "O176": [-3.77, 2.02, -0.72], "O192": [-1.71, -4.07, 1.69], "O207": [-2.44, -1.52, 3.8], "O152": [-2.6, 3.96, 0.55], "O194": [1.2, -4.19, 2.29], "Al74": [-3.94, 2.86, 0.94], "O172": [3.57, -2.77, 2.06], "Al49": [-2.55, -3.09, 2.98], "O182": [-1.39, 4.21, -2.32], "O132": [2.75, -4.6, -0.05], "O175": [2.04, 4.75, 2.04], "O142": [-4.19, -2.92, 2.26], "O157": [-3.84, 3.53, -2.51], "Al51": [2.73, -4.95, 1.73], "Al90": [3.91, -2.72, 3.75], "Al96": [-2.37, 5.71, 1.05], "O188": [-2.32, -4.35, 4.26], "O141": [4.34, -5.31, 2.38]}}, "change of HSE06's formation energy in a cell of twice the area, eV": 0.09, "higher_forms_without_the_electronic_search": {"HSE06": [{"eV_higher": 0.04, "net_spin_moment_mu_B": 1, "new_bonds_angstrom": {"Se30–Al106": 2.66, "Al51–O175": 1.96, "Al63–O117": 1.91, "Al65–O221": 1.84, "Al87–O205": 1.91, "Al93–O221": 1.87, "Al96–O198": 2.27, "Al106–O156": 1.9, "Al110–O221": 1.77}, "broken_bonds_angstrom": {"Al49–O164": 2.67, "Al63–O152": 2.73, "Al87–O166": 2.87, "Al93–O124": 3.26, "Al93–O140": 2.76, "Al103–O205": 2.78, "Al105–O198": 2.54, "Al106–O191": 2.77, "Al110–O117": 3.61, "Al110–O205": 2.67}}], "r²SCAN": [{"eV_higher": 0.68, "net_spin_moment_mu_B": 1, "new_bonds_angstrom": {"Al51–O175": 2.09, "Al109–O221": 1.87, "Al110–O221": 1.85}, "broken_bonds_angstrom": {"Al93–O124": 2.78, "Al103–O205": 2.36, "Al111–O183": 2.41}}]}}, {"charge": "−2", "formation_energy_eV": {"HSE06": 1.24, "HISS": 1.5, "r²SCAN": 0.6}, "in_HSE06": {"net_spin_moment_mu_B": 0, "atoms": [{"atom": "O221", "bonds_angstrom": {"Al110": 1.798, "Al93": 1.804, "Al65": 1.925}, "bond_angles_degrees": [88.3, 129.9, 130.2], "iao_charge": -0.89}, {"atom": "Al63", "bonds_angstrom": {"O182": 1.82, "O117": 1.847, "O157": 1.934, "O156": 1.99, "O176": 2.069}, "iao_charge": 1.32, "iao_charge_in_the_clean_stack": 1.33}, {"atom": "O152", "bonds_angstrom": {"Al74": 1.786, "Al96": 1.802, "Al59": 1.91}, "bond_angles_degrees": [89.0, 97.8, 125.8], "iao_charge": -0.9, "iao_charge_in_the_clean_stack": -0.87}, {"atom": "Al87", "bonds_angstrom": {"O130": 1.727, "O140": 1.789, "O196": 1.814, "O190": 1.816}, "bond_angles_degrees": [85.6, 93.4, 95.7, 110.9, 124.7, 137.6], "iao_charge": 1.33, "iao_charge_in_the_clean_stack": 1.31}, {"atom": "O166", "bonds_angstrom": {"Al82": 1.791, "Al64": 1.832, "Al68": 1.876}, "bond_angles_degrees": [108.6, 120.9, 123.3], "iao_charge": -0.91, "iao_charge_in_the_clean_stack": -0.88}, {"atom": "Al93", "bonds_angstrom": {"O117": 1.747, "O204": 1.764, "O221": 1.804, "O209": 1.841}, "bond_angles_degrees": [87.0, 101.4, 109.3, 109.7, 113.1, 132.6], "iao_charge": 1.37, "iao_charge_in_the_clean_stack": 1.3}, {"atom": "O124", "bonds_angstrom": {"Al107": 1.812, "Al56": 1.818, "Al86": 1.833}, "bond_angles_degrees": [95.5, 104.0, 157.3], "iao_charge": -0.91, "iao_charge_in_the_clean_stack": -0.87}, {"atom": "O140", "bonds_angstrom": {"Al87": 1.789, "Al81": 1.841, "Al56": 1.891}, "bond_angles_degrees": [94.5, 96.3, 115.4], "iao_charge": -0.9, "iao_charge_in_the_clean_stack": -0.85}], "new_bonds_angstrom": {"Se30–Al106": 2.71, "Al51–O175": 2.04, "Al63–O117": 1.85, "Al65–O221": 1.92, "Al93–O221": 1.8, "Al106–O156": 1.86, "Al110–O221": 1.8}, "broken_bonds_angstrom": {"Al63–O152": 2.72, "Al87–O166": 2.63, "Al93–O124": 3.71, "Al93–O140": 3.14, "Al93–O205": 3.08, "Al106–O191": 2.79, "Al110–O117": 3.94}, "largest_move_of_a_host_atom_angstrom": {"within 5 Å": 2.46, "beyond": 0.92}, "included_correction_for_periodic_images_eV": 0.41, "near_atoms_angstrom": {"O221": [-0.25, 0.01, -0.18], "Al93": [0.45, 1.66, 0.04], "Al110": [-1.31, -0.95, 0.9], "Al65": [-0.43, 0.41, -2.06], "O205": [-0.77, 0.16, 2.44], "O117": [-0.45, 2.13, -1.38], "O209": [2.27, 1.61, -0.23], "O148": [1.28, 0.18, -2.48], "O191": [-1.75, -2.19, -0.43], "Al91": [2.53, 0.22, -1.33], "O163": [2.67, -1.21, -0.26], "O164": [-0.58, -2.21, 2.05], "O184": [-0.98, -1.29, -2.65], "O151": [0.71, -3.05, -0.19], "O124": [1.97, -0.77, 2.39], "O204": [0.07, 2.98, 1.15], "Al107": [0.36, -1.05, 3.17], "O156": [-2.1, 0.89, -2.65], "O140": [2.07, 1.9, 2.72], "Al63": [-2.14, 2.71, -1.84], "Al86": [3.47, -1.16, 1.41], "Al59": [-1.56, 3.18, 1.97], "Al87": [0.56, 1.93, 3.68], "O176": [-3.73, 1.99, -0.73], "Al56": [2.81, 0.37, 3.54], "O130": [-1.01, 2.63, 3.57], "O196": [0.94, 0.35, 4.51], "O152": [-2.57, 3.94, 0.54], "Al74": [-3.91, 2.82, 0.92], "O182": [-1.44, 4.35, -2.19], "Al81": [2.68, 3.51, 3.36], "O157": [-3.76, 3.48, -2.56], "O190": [1.32, 3.32, 4.57], "Al64": [-1.92, 2.44, 5.1], "Al96": [-2.46, 5.67, 1.06], "Al68": [0.28, 0.34, 6.28], "O166": [-0.44, 2.06, 6.11], "Al82": [0.9, 3.25, 6.27]}}, "change of HSE06's formation energy in a cell of twice the area, eV": 0.0, "higher_forms_without_the_electronic_search": {"HSE06": [{"eV_higher": 0.15, "net_spin_moment_mu_B": 0, "new_bonds_angstrom": {"Se30–Al106": 2.65, "Al51–O175": 1.96, "Al63–O117": 1.83, "Al65–O221": 1.85, "Al87–O205": 1.92, "Al93–O221": 1.87, "Al96–O198": 2.23, "Al106–O156": 1.86, "Al110–O221": 1.75}, "broken_bonds_angstrom": {"Al49–O164": 2.52, "Al63–O152": 2.65, "Al87–O166": 2.95, "Al93–O124": 3.4, "Al93–O140": 2.95, "Al103–O205": 2.72, "Al105–O198": 2.52, "Al106–O191": 2.85, "Al110–O117": 3.6, "Al110–O205": 2.57, "Al111–O183": 2.52}}], "r²SCAN": [{"eV_higher": 0.13, "net_spin_moment_mu_B": 0, "new_bonds_angstrom": {"Se30–Al106": 2.65, "Al51–O175": 1.96, "Al63–O117": 1.83, "Al65–O221": 1.85, "Al87–O205": 1.92, "Al93–O221": 1.88, "Al96–O198": 2.24, "Al106–O156": 1.86, "Al110–O221": 1.75}, "broken_bonds_angstrom": {"Al49–O164": 2.52, "Al63–O152": 2.64, "Al87–O166": 2.96, "Al93–O124": 3.4, "Al93–O140": 2.95, "Al103–O205": 2.7, "Al105–O198": 2.51, "Al106–O191": 2.86, "Al110–O117": 3.61, "Al110–O205": 2.58, "Al111–O183": 2.46}}, {"eV_higher": 1.82, "net_spin_moment_mu_B": 0, "new_bonds_angstrom": {"Al69–O163": 2.21, "Al86–O221": 1.84, "Al90–O124": 1.8, "Al93–O221": 1.8, "Al107–O221": 1.93}, "broken_bonds_angstrom": {"Al56–O140": 2.4, "Al86–O124": 2.61, "Al93–O124": 3.83, "Al95–O150": 2.56, "Al100–O142": 2.77, "Al107–O196": 2.48}}]}}], "to_add_to_HSE06's_formation_energies_eV": {"with O from amorphous Al₂O₃ that is in equilibrium with the element Al": 5.04}, "charges_tried_and_not_held": {"HSE06": {"+1": "a hole lay in the stack's own filled states, wholly or in part"}, "r²SCAN": {"+1": "a hole lay in the stack's own filled states, wholly or in part"}}, "agreement_of_the_functionals": {"formation_energies_of_one_sign": "3 of 3"}, "run_times": ["r²SCAN relaxation in our DFT code (220 atoms): 133 s on 16 vCPUs (AMD EPYC).", "search of the defect's forms with the learned potential PET-MAD, 2 runs (221 atoms): 400 to 426 s each on 16 vCPUs (AMD EPYC).", "r²SCAN single point with a search for lower states in our DFT code (220 atoms): 331 s on 16 vCPUs (AMD EPYC).", "r²SCAN rough single points on the proposed forms in our DFT code, 7 runs (221 atoms): 123 to 150 s each on 16 vCPUs (AMD EPYC 9755, Intel Xeon 6975P-C).", "r²SCAN relaxation in our DFT code, 22 runs (220 to 221 atoms): 15 to 31 s each on one H100.", "relaxations with a learned potential, and not DFT, 6 runs (221 atoms): 10 to 14 s each on one shared H100.", "r²SCAN single point with a search for lower states in our DFT code, 4 runs (221 atoms): 14 to 20 s each on one H100.", "HSE06 relaxation in our DFT code, 2 runs (220 to 440 atoms): 34 to 50 s each on one H200.", "HSE06 single point with a search for lower states in our DFT code (220 atoms): 45 s on one H200.", "HSE06 relaxation in our DFT code, 9 runs (221 to 441 atoms): 22 to 141 s each on one H100.", "HSE06 single point with a search for lower states in our DFT code, 4 runs (221 atoms): 40 to 75 s each on one H100.", "HISS single point with a search for lower states in our DFT code, 4 runs (220 to 221 atoms): 62 to 72 s each on one H100.", "TASK single point with a search for lower states in our DFT code, 3 runs (221 atoms): 14 to 20 s each on one H100.", "TASK single point with a search for lower states in our DFT code (220 atoms): 304 s on 16 vCPUs (AMD EPYC)."]}